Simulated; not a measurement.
{"formula": "U4Al7Si5", "space_group": "I4/mmm", "property": "surface energy and work function", "of": {"face": "(1 0 1)", "termination": "half a plane of Al2Si2, with U2Al at 0.93 Å beneath it as cut"}, "method": {"name": "r²SCAN on a slab", "program": "dft", "known_error": "In our r²SCAN tests on four faces of Fe and Ni, work functions were 0.25 to 1.0 eV too low, and Fe's mean surface energy matched measurement; other magnets' are untested."}, "notes": ["The slab was started in the crystal's magnetic order, and no other was tried at the face.", "Its f electrons can settle in other orbitals than the crystal's, which isn't checked directly. In our tests that moved a metal's surface energy by about 0.1 J/m², and made an oxide's far too high.", "The surface stress is rough: in our test on one face of a metal, it went from 0.8 to 1.9 N/m with the mesh and the thickness.", "The moments are sizes, for each element's outermost atoms, however deep those lie. Each is within a sphere whose radius is about 0.4 of its atom's shortest bond, so a change in that bond at the face changes the value by that alone.", "The cut leaves half of one plane on each side, and a face that ends in a whole plane can have very different values.", "The slab is bare and stoichiometric. A learned potential (PET-OMat) chose its cut and starting positions, from which r²SCAN relaxed it. A reconstruction may have been missed, and no other thickness was tried.", "The values leave out spin–orbit coupling.", "The remaining notes are on the crystal's structure and ground state.", "A partly filled 5f shell has several states in r²SCAN, and a calculation can end in one that is up to 0.1 eV per atom above the lowest, with another gap and another ranking of the magnetic orders. In our tests, r²SCAN's volumes for metals with moments on uranium ran from 4% too small to 7% too large.", "DFT can miss strong correlation in the 5f bands of uranium, so the real states at the Fermi level may be quite different.", "r²SCAN can give a metal moments that are too large, or that the real one lacks, and can choose the wrong order."], "caution": "Some of these results are doubtful; see the notes after them.", "structure": {"cell": {"a": 8.375, "c": 16.698}, "sites": [["U", "16m", 0.2442, 0.2442, 0.1169], ["Al", "4e", 0, 0, 0.3751], ["Al", "8g", 0, 0.5, 0.1267], ["Al", "16n", 0, 0.2465, 0.2533], ["Si", "4e", 0, 0, 0.144], ["Si", "8i", 0.2848, 0, 0], ["Si", "8j", 0.2359, 0.5, 0]], "relaxed_in": "r²SCAN", "starting_structure": "a measured one from the Crystallography Open Database", "slab": {"atoms": 64, "thickness_A": 15.0, "surface_cell": {"a": 8.38, "b": 10.24, "gamma": 114.1}}}, "values": {"surface_energy_J_per_m2": 1.36, "work_function_eV": 3.85, "tensile_surface_stress_averaged_over_directions_N_per_m": 0.2, "outer_atoms_move_out_from_slab_middle_A": {"Al": -0.1, "Si": -0.43}, "moment_within_spheres_of_topmost_atoms_μB": {"U": 2.4}, "their_moment_within_spheres_in_the_crystal_μB": {"U": 1.94}}, "ground_state": {"method": "r²SCAN", "program": "dft", "energy_above_hull_meV_per_atom": 3, "magnetic_order": "antiferromagnetic"}, "notes_on_the_results": {"notes": ["Those differ slightly, which adds to the error of any difference between the runs, and can by itself fail a check.", "Relaxing moves Si atoms by up to 1.9 Å, so the values are of a face that has rearranged, and may no longer end as it was cut.", "The cut breaks 15.3 U–Al (2.97 to 3.06 Å), 10.2 Al–Al (2.92 to 3.00 Å), 10.2 U–Si (2.85 to 2.93 Å), 5.1 Al–Si (2.78 to 2.90 Å) and 2.6 Si–Si (2.67 Å) bonds per nm², for the two new faces together.", "Another cut of this face gives 1.56 J/m², as the mean of its two sides.", "The remaining notes are on the crystal's structure and ground state.", "The ground state's moments on uranium are the spins alone, without the orbital moments that spin–orbit coupling brings. The real moments on uranium, and their order, may be quite different, and in many such metals they vanish."]}, "run_times": {"this_property": ["The learned potential PET-OMat, first guess at the structure, which DFT may not use (32 atoms): 12 s on 4 vCPUs (AMD EPYC).", "The learned potential PET-OMat, screening and relaxations of candidate slabs, 4 runs: from 93 s (at most 96 atoms, 1 face) to 4.3 min (at most 96 atoms, 7 faces) on 16 vCPUs, summing to 10 min.", "r²SCAN relaxation in a fixed cell, 5 runs (spin-polarised, cell with vacuum): from 5.5 min (64 atoms, 25 k-points, 10 steps) to 26 min (64 atoms, 20 k-points, 11 steps) on 16 vCPUs (AMD EPYC), summing to 73 min.", "r²SCAN single point, 7 runs (spin-polarised): from 4.3 min (32 atoms, 392 k-points) to 17 min (96 atoms, 30 k-points, cell with vacuum) on 16 vCPUs (AMD EPYC), summing to 59 min.", "r²SCAN single point, with its SCF unconverged (64 atoms, 42 k-points, spin-polarised, cell with vacuum): 2.0 h on 16 vCPUs (AMD EPYC).", "r²SCAN single point (64 atoms, 42 k-points, spin-polarised, cell with vacuum): 4.1 h on 32 vCPUs (Intel Xeon).", "Together these used 201 vCPU-hours.", "These runs were for 5 cuts of its faces together."]}}